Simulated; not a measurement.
{"formula": "C6H4KN3O3S", "space_group": "P2_12_12_1", "property": "effective masses", "method": {"name": "r²SCAN+rVV10 without spin–orbit coupling or phonons, as the bare bands' conductivity masses, averaged over each edge's carriers at 300 K", "program": "The DFT code and BoltzTraP2 26.3.1"}, "notes": ["A carrier's mass is the harmonic mean over directions.", "The distance to the next band is the least at one k-point, among the states within 0.1 eV of the edge.", "A density-of-states mass gives the effective density of states at 300 K, and can lie under the conductivity mass where a band isn't parabolic.", "Values are capped at 50 mₑ. A heavier mass is only rough, and the interpolation's noise can make it far too light.", "Coordinates of k are in the reciprocal axes of the conventional cell.", "The remaining notes are on the crystal's structure and ground state.", "The gap in r²SCAN+rVV10 is typically 20 to 30% too narrow, by our tests."], "caution": "Some of these results are doubtful; see the notes after them.", "values": {"electron_mass_mₑ": 3.8, "electron_masses_by_direction_mₑ": {"along a": 1.3, "along c": "over 50", "along b": "over 50"}, "electron_density_of_states_mass_mₑ": 11, "effective_density_of_conduction_states_at_300_K_per_cm3": 9.1e+20, "conduction_bottom_at": "zone-boundary point k = (0.5, 0.5, 0)", "distance_to_the_next_conduction_band_eV": 0.0, "hole_mass_mₑ": 9.6, "hole_masses_by_direction_mₑ": {"along c": 6.4, "along a": 7.5, "along b": 43}, "hole_density_of_states_mass_mₑ": 7.7, "effective_density_of_valence_states_at_300_K_per_cm3": 5.4e+20, "valence_top_at": "Γ", "distance_to_the_next_valence_band_eV": 0.0}, "structure": {"cell": {"a": 5.38, "b": 7.858, "c": 19.03}, "sites": [["K", "4a", 0.0093, 0.1745, 0.2321], ["C", "4a", 0.0596, 0.5358, 0.4512], ["C", "4a", 0.0687, 0.0471, 0.9275], ["C", "4a", 0.1023, 0.5866, 0.52], ["C", "4a", 0.1565, 0.9455, 0.0648], ["C", "4a", 0.171, 0.0924, 0.5124], ["C", "4a", 0.2146, 0.0412, 0.4437], ["O", "4a", 0.0187, 0.795, 0.6597], ["O", "4a", 0.2173, 0.053, 0.7981], ["O", "4a", 0.2291, 0.5256, 0.6791], ["N", "4a", 0.0953, 0.6789, 0.8274], ["N", "4a", 0.094, 0.1436, 0.6518], ["N", "4a", 0.1913, 0.8947, 0.1357], ["H", "4a", 0.0034, 0.1627, 0.5249], ["H", "4a", 0.0805, 0.0687, 0.4028], ["H", "4a", 0.1933, 0.5668, 0.4105], ["H", "4a", 0.2691, 0.6577, 0.5326], ["S", "4a", 0.0047, 0.1092, 0.8397]], "relaxed_in": "r²SCAN+rVV10", "starting_structure": "a measured one from the Crystallography Open Database"}, "ground_state": {"method": "r²SCAN+rVV10", "program": "dft", "energy_above_hull_meV_per_atom": 306, "magnetic_order": "none"}, "notes_on_the_results": {"notes": ["Electrons, whose edge lies at the zone-boundary point k = (0.5, 0.5, 0): 1.28 mₑ along a, 130 along c and 780 along b, with a harmonic mean of 3.80. Their density-of-states mass, with all bands and valleys, is 11.0 mₑ. Two bands meet at the edge, to within 5 meV."], "on_the_method": {"known_error": "We have no test on bands as narrow as its electrons' and holes', whose masses depend strongly on the functional, and whose real carriers often hop as small polarons."}}, "run_times": {"this_property": ["r²SCAN+rVV10 single point with band energies, 5 runs (72 atoms, 12 k-points): from 25 s (bands at 24 k-points) to 3.0 min (bands at 320 k-points) on 16 vCPUs (AMD EPYC), summing to 9.2 min.", "BoltzTraP2, band interpolation and Boltzmann transport (72 atoms, 12 bands, 271 irreducible k-points): 5 s on 4 vCPUs (AMD EPYC).", "Together these used 2.5 vCPU-hours."]}}